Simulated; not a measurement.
{"formula": "SrLaMnNbO6", "space_group": "Pc", "property": "band gap and magnetic moments under pressure", "method": {"name": "r²SCAN+U (U = 1.7 eV on Mn), from cells of slightly less and more volume with the shape and atoms relaxed, at 0 K", "program": "dft", "known_error": "In our tests of r²SCAN on nine mostly stiff crystals without moments, the gap's dE/d ln V was on average 1.0 eV from the measured one and its dE/dP 7 meV per GPa, though a soft crystal's error per GPa can be many times that, and those tests say nothing of a magnet's slopes."}, "notes": ["The remaining notes are on the crystal's structure and ground state.", "In our tests on oxides of divalent Mn or Ni, the gap in r²SCAN with a U was mostly too narrow, by up to 1.8 eV.", "r²SCAN+U can choose the wrong magnetic order, or give one to a crystal that really has none."], "values": {"gap_slope_with_pressure_meV_per_GPa": -48.3, "gap_slope_with_log_volume_eV": 7.08, "least_direct_gap_slope_with_log_volume_eV": 7.06, "log_moment_slope_with_log_volume": 0.1, "hydrostatic_bulk_modulus_GPa": 147}, "structure": {"cell": {"a": 5.677, "b": 5.791, "c": 9.856, "beta": 125.14}, "sites": [["Sr", "2a", 0, 0.213, 0], ["La", "2a", 0.4795, 0.298, 0.4974], ["Mn", "2a", 0.2411, 0.2454, 0.7497], ["Nb", "2a", 0.7423, 0.2465, 0.2502], ["O", "2a", 0.0763, 0.0562, 0.2983], ["O", "2a", 0.4302, 0.4509, 0.2134], ["O", "2a", 0.5091, 0.0391, 0.7026], ["O", "2a", 0.5792, 0.2791, 0.0122], ["O", "2a", 0.8869, 0.2251, 0.4903], ["O", "2a", 0.994, 0.4798, 0.7977]], "relaxed_in": "r²SCAN+U (U = 1.7 eV on Mn)", "starting_structure": "a calculated one from the Materials Project"}, "ground_state": {"method": "r²SCAN+U", "program": "dft", "energy_above_hull_meV_per_atom": 0, "band_gap_eV": 2.45, "magnetic_order": "antiferromagnetic"}, "notes_on_the_results": {"notes": ["With 2% less and more volume (steps of 0.02 in ln V), and the shape and atoms relaxed, in the same magnetic order, the pressure changes by +3.07 and −2.80 GPa, which is a bulk modulus of 147 GPa. Each 1% of volume changes a by 0.28%, b by 0.39% and c by 0.32%, and the angles too.", "The r²SCAN+U gap changes by −143 meV when squeezed and by +141 meV when stretched, so dE/d ln V is 7.08 eV and dE/dP is −48.3 meV per GPa.", "The least direct gap changes by −142 meV when squeezed and by +140 meV when stretched, so its dE/d ln V is 7.06 eV and its dE/dP is −48.2 meV per GPa.", "The integral of the spin density's size, which is 0.49 μB per atom, changes by −0.20% when squeezed and by +0.19% when stretched, so d ln m/d ln V is 0.10."]}, "run_times": {"this_property": ["r²SCAN+U relaxation in a fixed cell, 9 runs (40 atoms, 80 k-points, spin-polarised): from 2.7 min (1 step) to 8.3 min (5 steps) on 16 vCPUs (AMD EPYC), summing to 57 min.", "r²SCAN+U single point with band energies, 3 runs (40 atoms, 80 k-points, bands at 49 k-points, spin-polarised): 2.1 to 3.4 min each on 16 vCPUs (AMD EPYC), summing to 7.6 min.", "Together these used 17 vCPU-hours."]}}